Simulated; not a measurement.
{"formula": "FeCoP", "space_group": "P-62m", "property": "electric field gradients and quadrupole couplings", "method": {"name": "r²SCAN", "program": "dft", "known_error": "In our tests on 74 crystals, none a known magnet or with a U, 83 quadrupole couplings lay typically 10% from the measured ones, but small ones can be far off, and in four salts with nearly degenerate d orbitals Fe's Mössbauer splittings were mostly 1.6 to 3 times too large."}, "notes": ["The gradients are for atoms at rest. Vzz is the tensor's principal value of largest size. A coupling is the size of eQVzz/h, for the isotope's tabulated quadrupole moment Q (Stone, IAEA, INDC(NDS)-0833, 2021). A site's number counts its element's sites in the structure's order.", "The gradients are those of the magnetic state, whose order, uneven filling of the orbitals or slight distortion can give a site a gradient or an asymmetry that the structure's symmetry forbids. Where it makes a site's atoms differ, the largest is given. An NQR line leaves out the hyperfine field of that order, which would split it.", "The remaining notes are on the crystal's structure and ground state.", "r²SCAN puts the magnetic metals Cr, Fe and Co too low in energy beside many of their compounds, so one that has been made can seem unstable, most of all where that element is among its competing phases.", "r²SCAN can give a metal moments that are too large, or that the real one lacks, and can choose the wrong order."], "caution": "Some of these results are doubtful; see the notes after them.", "values": {"sites": {"Fe": {"Vzz_1e21_V_per_m2": -6.15, "asymmetry": 0.83}, "Co": {"Vzz_1e21_V_per_m2": 0.74, "asymmetry": 0.12, "Vzz_axis": "at right angles to c", "isotope": "59Co", "quadrupole_coupling_size_MHz": 7.53, "highest_NQR_line_MHz": 1.61}, "P1": {"Vzz_1e21_V_per_m2": -1.05, "asymmetry": 0.0}, "P2": {"Vzz_1e21_V_per_m2": 3.57, "asymmetry": 0.0}}}, "structure": {"cell": {"a": 5.699, "c": 3.44}, "sites": [["Fe", "3f", 0.4004, 0, 0], ["Co", "3g", 0.742, 0, 0.5], ["P", "1a", 0, 0, 0], ["P", "2d", "1/3", "2/3", 0.5]], "relaxed_in": "r²SCAN", "starting_structure": "a calculated one from the Open Quantum Materials Database"}, "ground_state": {"method": "r²SCAN", "program": "dft", "energy_above_hull_meV_per_atom": 15, "magnetic_order": "ferromagnetic", "kind_of_order_is_decided_in_this_method": false}, "notes_on_the_results": {"notes": ["Among the atoms of Co, Vzz lies along 3 different directions.", "By Löwdin's projections, Co's d orbitals hold 8.06 electrons, and dxy + dx²−y² − (dxz + dyz)/2 − dz² is +0.08, with z along the axis of Vzz. These counts move charge from anions to cations, so they compare only between sites with like neighbours, and to about 0.03 electron. A positive imbalance makes Vzz more positive, but uneven p orbitals, which aren't counted, often outweigh it.", "At Fe, P1 and P2, a coarser mesh of k-points may change the gradient by up to a quarter, or by 0.04 × 10²¹ V/m² where it is small.", "Where the asymmetry is near 1, Vzz's sign and axis say little.", "The remaining notes are on the crystal's structure and ground state.", "The crystal lies 15 meV per atom above another structure of this formula, one from the Materials Project in space group Pnma.", "The magnetic order is undecided, since the lowest states are too close to rank with confidence."]}, "run_times": {"this_property": ["r²SCAN single point with electric field gradients, 2 runs (9 atoms, spin-polarised): 50 s (2,299 k-points) and 1.9 min (5,400 k-points) on 16 vCPUs (AMD EPYC).", "r²SCAN single point (9 atoms, 1,296 k-points, spin-polarised): 2.8 min on 4 vCPUs (AMD EPYC).", "Together these used 55 vCPU-minutes."]}}